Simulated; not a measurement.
{"formula": "NaHgAsO4", "space_group": "Cmcm", "property": "electric field gradients and quadrupole couplings", "method": {"name": "r²SCAN", "program": "dft", "known_error": "These runs use's own PAW data, which differ from the ground state's."}, "notes": ["The gradients are for atoms at rest. Vzz is the tensor's principal value of largest size. A coupling is the size of eQVzz/h, for the isotope's tabulated quadrupole moment Q (Stone, IAEA, INDC(NDS)-0833, 2021). A site's number counts its element's sites in the structure's order.", "Spin–orbit coupling is left out, which can move the gradients at and beside Hg. In our tests it moved some heavy elements' by next to nothing, and Bi's in Bi₂Se₃ by over half.", "We haven't compared a gradient at Hg with measurement, so the known error doesn't cover it.", "The remaining notes are on the crystal's structure and ground state.", "The gap in r²SCAN is typically 20 to 30% too narrow, by our tests."], "caution": "Some of these results are doubtful; see the notes after them.", "structure": {"cell": {"a": 6.056, "b": 9.616, "c": 6.63}, "sites": [["Na", "4a", 0, 0, 0], ["Hg", "4c", 0, 0.3021, 0.25], ["As", "4c", 0, 0.6347, 0.25], ["O", "8f", 0, 0.2487, 0.5545], ["O", "8g", 0.2265, 0.5346, 0.25]], "relaxed_in": "r²SCAN", "starting_structure": "a calculated one, made by putting other elements into a structure from the Materials Project or the Crystallography Open Database and relaxing it with the learned potential PET-OMat"}, "values": {"sites": {"Na": {"Vzz_1e21_V_per_m2": -0.61, "asymmetry": 0.91, "isotope": "23Na", "quadrupole_coupling_size_MHz": 1.53, "highest_NQR_line_MHz": 0.863}, "Hg": {"Vzz_1e21_V_per_m2": -46.2, "asymmetry": 0.42, "Vzz_axis": "along c", "isotope": "201Hg", "quadrupole_coupling_size_MHz": 432, "highest_NQR_line_MHz": 222}, "As": {"Vzz_1e21_V_per_m2": -5.74, "asymmetry": 0.98, "isotope": "75As", "quadrupole_coupling_size_MHz": 43.2, "highest_NQR_line_MHz": 24.8}, "O1": {"Vzz_1e21_V_per_m2": 12.7, "asymmetry": 0.86, "isotope": "17O", "quadrupole_coupling_size_MHz": 7.89, "highest_NQR_line_MHz": 2.14}, "O2": {"Vzz_1e21_V_per_m2": 12.1, "asymmetry": 0.29, "isotope": "17O", "quadrupole_coupling_size_MHz": 7.48, "highest_NQR_line_MHz": 2.21}}}, "ground_state": {"method": "r²SCAN", "program": "dft", "energy_above_hull_meV_per_atom": 0, "magnetic_order": "none"}, "notes_on_the_results": {"notes": ["Where the asymmetry is near 1, Vzz's sign and axis say little."]}, "run_times": {"this_property": ["r²SCAN single point with electric field gradients (14 atoms, 192 k-points): 21 s on 4 vCPUs (Intel Xeon)."]}}